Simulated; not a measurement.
{"formula": "Y3MnGaS7", "space_group": "P6_3", "property": "altermagnetism and spin splitting", "method": {"name": "r²SCAN", "program": "dft", "known_error": "Its classing of a given order agreed with a second analysis for all 137 antiferromagnets in our tests, and r²SCAN overstated the largest splitting by 40% in the one metal that we set against photoemission (Yang et al., arXiv:2405.12575)."}, "notes": ["These values belong to the calculated collinear order, which may well not be the real one, and another order would have others.", "A mean splitting is over a k-mesh with points where symmetry allows no splitting, which in our tests made it typically 5% too low, and can hide most of a small one.", "The remaining notes are on the crystal's structure and ground state.", "r²SCAN can choose the wrong magnetic order, or give one to a crystal that really has none."], "caution": "Some of these results are doubtful; see the notes after them.", "structure": {"cell": {"a": 9.693, "c": 6.147}, "sites": [["Y", "6c", 0.1516, 0.3794, 0], ["Mn", "2a", 0, 0, 0.3211], ["Ga", "2b", "1/3", "2/3", 0.4251], ["S", "2b", "1/3", "2/3", 0.7907], ["S", "6c", 0.0912, 0.5724, 0.2658], ["S", "6c", 0.1044, 0.2425, 0.587]], "relaxed_in": "r²SCAN", "starting_structure": "a guess, made by putting other elements into another crystal's structure, and relaxing or resizing it with learned potentials"}, "values": {"is_altermagnet": true, "largest_spin_moment_within_a_sphere_μB": 4.18, "wave_type": "g", "mean_splitting_in_the_top_1_eV_of_filled_states_eV": 0.015, "mean_splitting_in_the_bottom_1_eV_of_empty_states_eV": 0.022, "largest_splitting_in_those_filled_states_eV": 0.062, "is_clearly_below_other_sorts_of_order": false, "best_other_order_less_best_altermagnet_meV_per_magnetic_atom": 0.1}, "ground_state": {"method": "r²SCAN", "program": "dft", "energy_above_hull_meV_per_atom": 12, "magnetic_order": "antiferromagnetic"}, "notes_on_the_results": {"notes": ["In the calculated order, spins are opposed in all of the Mn–Mn pairs at 3.07 Å. The real crystal's pattern can be another.", "It is an altermagnet, of g-wave type. No translation or inversion takes one spin's atoms to the other's, but a sixfold screw rotation does. So the two spins' bands are split, with a sign that changes across four surfaces through Γ. Of the orders that were searched, the best that isn't an altermagnet lies within 0.5 meV per Mn of it, which is too close to rank. That compares the best order of each sort on the structure and k-points of the search's rougher runs, and so leaves out what each gains by relaxing. The two oppose about the same shares of the near pairs of spins, so a list of orders by those shares may show them as one. An order that alternates from cell to cell is no altermagnet. For each of the 3 distinct ways to double the cell, the one that is most like this order was also run, with no atom moved from this order's own relaxed structure. The lowest of those, which alternates across the (100) planes, lies within 0.5 meV per Mn of it, which is too close to rank. The energy that is given for the best other order counts the lowest of the doubled cells too.", "The splittings leave out spin–orbit coupling, and are between each band and the same band of the other spin at its k-point. The largest splitting found in the top 1 eV of the filled states is 0.062 eV, between −0.11 and −0.04 eV from the valence top, at a point near k = (0.3, 0, 0.36). Bands are paired in order of energy, which understates a splitting where they cross. Here k is in the reciprocal axes of the conventional cell.", "The remaining notes are on the crystal's structure and ground state.", "Without a U, the gap in r²SCAN of a compound with moments on an open d shell can be several times too narrow."]}, "run_times": {"this_property": ["r²SCAN single point, 3 runs (48 atoms, 48 k-points, spin-polarised): 45 to 96 s each on 16 vCPUs (AMD EPYC), summing to 3.6 min."]}}